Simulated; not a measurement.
{"series": "Permittivity and gap: perovskite PbTiO₃, as a (001) film under biaxial strain", "what_changes": "the strain", "about": "These values are gathered from the members' own records, and the series may have further members that aren't given here. A pair of members is compared in the methods that have both. The methods disagree on it if two put it in opposite orders, each by more than any stated margin, and it's otherwise too close to tell if one is within that margin. Signs are counted likewise. A percentage is null where the mean size is within the margin. Agreement between methods doesn't show that they're right.", "quantities": [{"quantity": "1000 over the static permittivity normal to the film", "methods_and_checks": ["DFT in VASP at 0 K, in small ordered cells, from structures that the learned potential PET-MAD proposed. Each functional has its own relaxations. A ferroelectric cell's permittivity is that of one frozen domain. So a dopant or strain that makes it more polar can lower it here, and yet raise it at room temperature, by bringing the Curie point nearer. No such permittivity has a check against measurements. Of the checks against measurements that bear on such cells, r²SCAN+rVV10 passed 2 and missed 3, as the members' records say."], "members": [{"member": "−3%", "note": "By formal charges, its ions' shifts give a polarisation in µC/cm² of 63.8 in r²SCAN+rVV10, 62.8 in PBEsol and 63.5 in the LDA. Its own record lists a doubt.", "r²SCAN+rVV10": 44.1, "PBEsol": 42.3, "LDA": 40.5}, {"member": "−2%", "note": "By formal charges, its ions' shifts give a polarisation in µC/cm² of 55.8 in r²SCAN+rVV10, 54.2 in PBEsol and 53.9 in the LDA. Its own record lists a doubt.", "r²SCAN+rVV10": 37.9, "PBEsol": 35.5, "LDA": 33.2}, {"member": "−1%", "note": "By formal charges, its ions' shifts give a polarisation in µC/cm² of 49.9 in r²SCAN+rVV10, 44.5 in PBEsol and 47.2 in the LDA. Its own record lists a doubt.", "r²SCAN+rVV10": 33.5, "PBEsol": 5.8, "LDA": 28.1}, {"member": "0%", "note": "By formal charges, its ions' shifts give a polarisation in µC/cm² of 44.8 in r²SCAN+rVV10, 45.7 in PBEsol and 40.3 in the LDA. Its own record lists a doubt.", "r²SCAN+rVV10": 2.5, "PBEsol": 3.0, "LDA": 0.7}, {"member": "+1%", "note": "By formal charges, its ions' shifts give a polarisation in µC/cm² of 49.4 in r²SCAN+rVV10, 50.2 in PBEsol and 45.2 in the LDA. Its own record lists a doubt.", "r²SCAN+rVV10": 5.5, "PBEsol": 5.8, "LDA": 3.8}, {"member": "+2%", "note": "By formal charges, its ions' shifts give a polarisation in µC/cm² of 53.7 in r²SCAN+rVV10, 54.6 in PBEsol and 49.9 in the LDA. Its own record lists a doubt.", "r²SCAN+rVV10": 8.1, "PBEsol": 8.3, "LDA": 6.4}, {"member": "+3%", "note": "By formal charges, its ions' shifts give a polarisation in µC/cm² of 57.4 in r²SCAN+rVV10, 57.6 in PBEsol and 54.3 in the LDA. Its own record lists a doubt.", "r²SCAN+rVV10": 11.0, "PBEsol": 11.9, "LDA": 8.8}], "agreement": {"margin": 0.5, "all methods": {"on_each_member's_sign": {"agree": 7, "disagree": 0}, "on_each_pair's_order": {"agree": 18, "disagree": 2, "too_close_to_tell": 1}}, "PBEsol against r²SCAN+rVV10": {"on_each_member's_sign": {"agree": 7, "disagree": 0}, "on_each_pair's_order": {"agree": 18, "disagree": 2, "too_close_to_tell": 1}, "mean_difference": -4.29, "mean_absolute_difference_as_percent_of_the_mean_size": 23.7, "mean_absolute_difference_in_changes_between_members_as_percent_of_their_mean_size": 43.6}, "LDA against r²SCAN+rVV10": {"on_each_member's_sign": {"agree": 7, "disagree": 0}, "on_each_pair's_order": {"agree": 21, "disagree": 0}, "mean_difference": -3.01, "mean_absolute_difference_as_percent_of_the_mean_size": 14.8, "mean_absolute_difference_in_changes_between_members_as_percent_of_their_mean_size": 8.8}}}, {"quantity": "1000 over the mean static permittivity", "methods_and_checks": ["DFT in VASP at 0 K, in small ordered cells, from structures that the learned potential PET-MAD proposed. Each functional has its own relaxations. A ferroelectric cell's permittivity is that of one frozen domain. So a dopant or strain that makes it more polar can lower it here, and yet raise it at room temperature, by bringing the Curie point nearer. No such permittivity has a check against measurements. Of the checks against measurements that bear on such cells, r²SCAN+rVV10 passed 2 and missed 3, as the members' records say."], "members": [{"member": "−3%", "note": "By formal charges, its ions' shifts give a polarisation in µC/cm² of 63.8 in r²SCAN+rVV10, 62.8 in PBEsol and 63.5 in the LDA. Its own record lists a doubt.", "r²SCAN+rVV10": 16.0, "PBEsol": 14.4, "LDA": 16.2}, {"member": "−2%", "note": "By formal charges, its ions' shifts give a polarisation in µC/cm² of 55.8 in r²SCAN+rVV10, 54.2 in PBEsol and 53.9 in the LDA. Its own record lists a doubt.", "r²SCAN+rVV10": 9.8, "PBEsol": 7.7, "LDA": 10.0}, {"member": "−1%", "note": "By formal charges, its ions' shifts give a polarisation in µC/cm² of 49.9 in r²SCAN+rVV10, 44.5 in PBEsol and 47.2 in the LDA. Its own record lists a doubt.", "r²SCAN+rVV10": 3.5, "PBEsol": 4.5, "LDA": 4.4}, {"member": "0%", "note": "By formal charges, its ions' shifts give a polarisation in µC/cm² of 44.8 in r²SCAN+rVV10, 45.7 in PBEsol and 40.3 in the LDA. Its own record lists a doubt.", "r²SCAN+rVV10": 3.0, "PBEsol": 3.5, "LDA": 1.5}, {"member": "+1%", "note": "By formal charges, its ions' shifts give a polarisation in µC/cm² of 49.4 in r²SCAN+rVV10, 50.2 in PBEsol and 45.2 in the LDA. Its own record lists a doubt.", "r²SCAN+rVV10": 4.4, "PBEsol": 5.0, "LDA": 3.9}, {"member": "+2%", "note": "By formal charges, its ions' shifts give a polarisation in µC/cm² of 53.7 in r²SCAN+rVV10, 54.6 in PBEsol and 49.9 in the LDA. Its own record lists a doubt.", "r²SCAN+rVV10": 5.9, "PBEsol": 6.2, "LDA": 5.3}, {"member": "+3%", "note": "By formal charges, its ions' shifts give a polarisation in µC/cm² of 57.4 in r²SCAN+rVV10, 57.6 in PBEsol and 54.3 in the LDA. Its own record lists a doubt.", "r²SCAN+rVV10": 9.8, "PBEsol": 13.3, "LDA": 6.8}], "agreement": {"margin": 0.4, "all methods": {"on_each_member's_sign": {"agree": 7, "disagree": 0}, "on_each_pair's_order": {"agree": 19, "disagree": 2}}, "PBEsol against r²SCAN+rVV10": {"on_each_member's_sign": {"agree": 7, "disagree": 0}, "on_each_pair's_order": {"agree": 20, "disagree": 0, "too_close_to_tell": 1}, "mean_difference": 0.314, "mean_absolute_difference_as_percent_of_the_mean_size": 18.3, "mean_absolute_difference_in_changes_between_members_as_percent_of_their_mean_size": 39.1}, "LDA against r²SCAN+rVV10": {"on_each_member's_sign": {"agree": 7, "disagree": 0}, "on_each_pair's_order": {"agree": 19, "disagree": 1, "too_close_to_tell": 1}, "mean_difference": -0.614, "mean_absolute_difference_as_percent_of_the_mean_size": 13.2, "mean_absolute_difference_in_changes_between_members_as_percent_of_their_mean_size": 27.9}}}, {"quantity": "the permittivity between fields of ±1 MV/cm normal to the film", "methods_and_checks": ["DFT in VASP at 0 K, in small ordered cells, from structures that the learned potential PET-MAD proposed. Each functional has its own relaxations. Of the checks against measurements that bear on such cells, r²SCAN+rVV10 passed none and missed 1, as the members' records say."], "members": [{"member": "−3%", "note": "Its own record lists a doubt.", "r²SCAN+rVV10": 22.5, "PBEsol": 23.4, "LDA": 24.6}, {"member": "−2%", "note": "Its own record lists a doubt.", "r²SCAN+rVV10": 26.3, "PBEsol": 28.1, "LDA": 30.1}, {"member": "−1%", "note": "Its own record lists a doubt.", "r²SCAN+rVV10": 29.8, "PBEsol": 206.0, "LDA": 35.6}, {"member": "0%", "note": "Its own record lists a doubt.", "r²SCAN+rVV10": 297.0, "PBEsol": 267.0, "LDA": 429.0}, {"member": "+1%", "note": "Its own record lists a doubt.", "r²SCAN+rVV10": 172.0, "PBEsol": 163.0, "LDA": 233.0}, {"member": "+2%", "note": "Its own record lists a doubt.", "r²SCAN+rVV10": 121.0, "PBEsol": 119.0, "LDA": 149.0}, {"member": "+3%", "note": "Its own record lists a doubt.", "r²SCAN+rVV10": 90.9, "PBEsol": 82.9, "LDA": 113.0}], "agreement": {"margin": 8.0, "all methods": {"on_each_member's_sign": {"agree": 7, "disagree": 0}, "on_each_pair's_order": {"agree": 15, "disagree": 3, "too_close_to_tell": 3}}, "PBEsol against r²SCAN+rVV10": {"on_each_member's_sign": {"agree": 7, "disagree": 0}, "on_each_pair's_order": {"agree": 15, "disagree": 3, "too_close_to_tell": 3}, "mean_difference": 18.6, "mean_absolute_difference_as_percent_of_the_mean_size": 30.0, "mean_absolute_difference_in_changes_between_members_as_percent_of_their_mean_size": 53.8}, "LDA against r²SCAN+rVV10": {"on_each_member's_sign": {"agree": 7, "disagree": 0}, "on_each_pair's_order": {"agree": 18, "disagree": 0, "too_close_to_tell": 3}, "mean_difference": 36.4, "mean_absolute_difference_as_percent_of_the_mean_size": 33.5, "mean_absolute_difference_in_changes_between_members_as_percent_of_their_mean_size": 43.6}}}, {"quantity": "the gap, in eV", "methods_and_checks": ["DFT in VASP at 0 K, in small ordered cells, from structures that the learned potential PET-MAD proposed. Each functional has its own relaxations, but for the hybrids and any G₀W₀, which are on the r²SCAN+rVV10 structures. Of the checks against measurements that bear on such cells, HSE06 passed 1 and missed none, as the members' records say."], "members": [{"member": "−3%", "note": "Its own record lists a doubt.", "r²SCAN+rVV10": 2.06, "PBEsol": 1.7, "LDA": 1.54, "HSE06": 2.98, "dielectric-dependent hybrid": 2.85}, {"member": "−2%", "note": "Its own record lists a doubt.", "r²SCAN+rVV10": 2.05, "PBEsol": 1.69, "LDA": 1.53, "HSE06": 2.95, "dielectric-dependent hybrid": 2.8}, {"member": "−1%", "note": "Its own record lists a doubt.", "r²SCAN+rVV10": 2.04, "PBEsol": 2.1, "LDA": 1.54, "HSE06": 2.94, "dielectric-dependent hybrid": 2.77}, {"member": "0%", "note": "Its own record lists a doubt.", "r²SCAN+rVV10": 2.26, "PBEsol": 1.91, "LDA": 1.71, "HSE06": 3.12, "dielectric-dependent hybrid": 2.95}, {"member": "+1%", "note": "Its own record lists a doubt.", "r²SCAN+rVV10": 2.32, "PBEsol": 1.99, "LDA": 1.76, "HSE06": 3.2, "dielectric-dependent hybrid": 3.05}, {"member": "+2%", "note": "Its own record lists a doubt.", "r²SCAN+rVV10": 2.41, "PBEsol": 2.07, "LDA": 1.83, "HSE06": 3.28, "dielectric-dependent hybrid": 3.16}, {"member": "+3%", "note": "Its own record lists a doubt.", "r²SCAN+rVV10": 2.5, "PBEsol": 2.15, "LDA": 1.91, "HSE06": 3.38, "dielectric-dependent hybrid": 3.27}], "agreement": {"margin": 0.02, "all methods": {"on_each_member's_sign": {"agree": 7, "disagree": 0}, "on_each_pair's_order": {"agree": 15, "disagree": 5, "too_close_to_tell": 1}}, "PBEsol against r²SCAN+rVV10": {"on_each_member's_sign": {"agree": 7, "disagree": 0}, "on_each_pair's_order": {"agree": 15, "disagree": 3, "too_close_to_tell": 3}, "mean_difference": -0.29, "mean_absolute_difference_as_percent_of_the_mean_size": 13.7, "mean_absolute_difference_in_changes_between_members_as_percent_of_their_mean_size": 56.4}, "LDA against r²SCAN+rVV10": {"on_each_member's_sign": {"agree": 7, "disagree": 0}, "on_each_pair's_order": {"agree": 18, "disagree": 0, "too_close_to_tell": 3}, "mean_difference": -0.546, "mean_absolute_difference_as_percent_of_the_mean_size": 24.4, "mean_absolute_difference_in_changes_between_members_as_percent_of_their_mean_size": 18.2}, "HSE06 against r²SCAN+rVV10": {"on_each_member's_sign": {"agree": 7, "disagree": 0}, "on_each_pair's_order": {"agree": 18, "disagree": 0, "too_close_to_tell": 3}, "mean_difference": 0.887, "mean_absolute_difference_as_percent_of_the_mean_size": 39.7, "mean_absolute_difference_in_changes_between_members_as_percent_of_their_mean_size": 11.0}, "dielectric-dependent hybrid against r²SCAN+rVV10": {"on_each_member's_sign": {"agree": 7, "disagree": 0}, "on_each_pair's_order": {"agree": 18, "disagree": 0, "too_close_to_tell": 3}, "mean_difference": 0.744, "mean_absolute_difference_as_percent_of_the_mean_size": 33.3, "mean_absolute_difference_in_changes_between_members_as_percent_of_their_mean_size": 16.9}}}]}